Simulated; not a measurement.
{"title": "B in place of Ga, by its depth in GaSb(110)", "sort": "surface segregation", "process": "epitaxy on GaSb from the vapour, or its doping, pretreatment or contamination", "equation": "B (deep) + Ga (shallow) → B (shallow) + Ga (deep)", "surface": "GaSb(110): unreconstructed, and the face of cleavage rather than the usual one of growth. It is clean.", "series": [{"series": "surface segregation, as the dopant changes (its sublattice: cation sites; crystal: GaSb; face: (110); cover: none)", "what_changes": "the dopant", "here": "B"}, {"series": "surface segregation, as the crystal changes (dopant: B; its sublattice: cation sites; face: (110); cover: none)", "what_changes": "the crystal", "here": "GaSb"}], "method": {"slab": "The slab has 9 atomic layers, and was built at the bulk's r²SCAN+rVV10 lattice constants. Its lowest layer is held, as is the underside's ending of H. The top's reconstruction and cover were chosen, and weren't tested against others. The dopant was relaxed from the lattice's sites. No other form, such as an interstitial, was searched for. For this record DFT relaxed all but the 24 held atoms of the slab's 120 (Ga₅₃BSb₅₄H₁₂), in a periodic cell of 12.95 by 12.21 Å at 90° (1.58 nm²) that is 32.5 Å high.", "dft": "Plane-wave PAW DFT in our DFT code, with a cutoff of 510 eV (around which the plane waves fade out), a 2×2 mesh of k-points shifted from Γ by 0.5 and 0.5 of a step, Gaussian smearing of 0.02 eV and a dipole correction. Structures were converged on r²SCAN+rVV10's own forces, to 0.03 eV/Å unless a doubt says otherwise, by our optimiser, in which a learned potential only chooses the next point. Each energy is then a single point with a search for lower electronic states, magnetic ones included. The values in HSE06-D3(BJ), rev-vdW-DF2 and RPBE are such single points on r²SCAN+rVV10's structures, and not those methods' own minima or saddles. RPBE has no dispersion term, so can put a state that dispersion binds, as it does a large adsorbed molecule, far too high.", "search": "Each slab was relaxed by DFT from the built lattice, with no search for rebuilt forms, so a lower form may exist."}, "known_errors": ["This sort of step missed our check against measurements. Against 6 measured segregation enthalpies on Si(001) and Ge(001), r²SCAN+rVV10 was off by 0.29 eV on average (53% of their mean size), and too low in 4. On the same structures the error was 0.30 eV (53%) in HSE06-D3(BJ), 0.26 eV (47%) in rev-vdW-DF2, 0.28 eV (51%) in RPBE. Of 9 differences over 0.3 eV between those cases, r²SCAN+rVV10 had the right sign in 8, and was off by 0.39 eV (72%) on average. The references are all one laboratory's, from growth that may not have reached equilibrium, and no compound was checked.", "On our structures, mostly of non-metals, VASP's single points repeated 133 of r²SCAN+rVV10's barriers to 0.008 eV on average (1% of their mean size), and 159 reaction energies to 0.012 eV (1%). A finer k-mesh moved such values by under 0.01 eV on average (under 1%), and by 0.17 eV at most.", "Segregation energies can depend more on the k-mesh than that average, where the dopant gives a carrier. A dopant can also give its carrier to the surface's own states, and its energy then needn't have levelled off by the deep reference's layer.", "Energies are electronic ones, extrapolated to no smearing, with no zero-point, thermal or entropy terms and no spin–orbit coupling. They hold for this slab and coverage, and the slab's size wasn't varied for this case."], "values": [{"quantity": "segregation energy to the top atomic layer", "definition": "The neutral slab's energy with the B atom there, less that with it in the sixth atomic layer, so it's negative where the shallower site is favoured. There is one B atom to 158 Å² of the face, so neither state is the dilute bulk's.", "eV": {"r²SCAN+rVV10": 0.03, "HSE06-D3(BJ)": 0.06, "rev-vdW-DF2": 0.11, "RPBE": 0.13}, "agreement": "The slab's 3 methods with dispersion agree on the sign, and span 0.08 eV."}, {"quantity": "segregation energy to the second atomic layer", "definition": "As for the value before, at this site.", "eV": {"r²SCAN+rVV10": -0.07, "HSE06-D3(BJ)": -0.12, "rev-vdW-DF2": -0.04, "RPBE": -0.01}, "agreement": "The slab's 3 methods with dispersion agree on the sign, and span 0.08 eV."}, {"quantity": "segregation energy to the third atomic layer", "definition": "As for the value before, at this site.", "eV": {"r²SCAN+rVV10": -0.07, "HSE06-D3(BJ)": -0.07, "rev-vdW-DF2": -0.08, "RPBE": -0.09}, "agreement": "The slab's 3 methods with dispersion agree on the sign, and span 0.01 eV. RPBE, without dispersion, has the same sign as r²SCAN+rVV10."}, {"quantity": "segregation energy to the fourth atomic layer", "definition": "As for the value before, at this site.", "eV": {"r²SCAN+rVV10": -0.01, "HSE06-D3(BJ)": -0.02, "rev-vdW-DF2": -0.01, "RPBE": -0.01}, "agreement": "The slab's 3 methods with dispersion agree on the sign, and span 0.01 eV."}], "states": {"about": "All of these are r²SCAN+rVV10's, unless a key names another method. An atom's number is its place in the cell, and a bonded neighbour is any atom within about 1.3 times the sum of the covalent radii, which at a saddle can be a mere contact. A slab's gap and edges are those of the whole thin slab at its k-points, surface states and underside included, so they aren't the material's own. Those points omit Γ, so they can overstate even the slab's gap, and serve only to compare states. The dipole is the whole cell's, and is positive where its positive end is on top.", "each": [{"state": "B in the top atomic layer", "formula": "Ga₅₃BSb₅₄H₁₂", "forms_relaxed_by_dft": 1, "bonded_neighbours_Å": {"B8": "Sb20 2.23, Sb5 2.28, Sb4 2.28"}, "bader_charges_e": {"B8": -0.37}, "gap_eV": {"r²SCAN+rVV10": 0.96, "HSE06-D3(BJ)": 1.3}, "band_edges_from_the_vacuum_eV": {"r²SCAN+rVV10": {"highest_filled": -4.94, "lowest_empty": -3.99}, "HSE06-D3(BJ)": {"highest_filled": -5.07, "lowest_empty": -3.77}}, "dipole_e_Å": -0.03, "positions_Å": "Sb4 2.50 4.55 24.72; Sb5 6.14 4.55 24.72; B8 4.32 5.67 23.92; Sb20 4.32 7.43 22.57"}, {"state": "B in the second atomic layer", "formula": "Ga₅₃BSb₅₄H₁₂", "forms_relaxed_by_dft": 1, "bonded_neighbours_Å": {"B16": "Sb28 2.33, Sb4 2.33, Sb14 2.35, Sb13 2.35"}, "bader_charges_e": {"B16": -0.36}, "gap_eV": {"r²SCAN+rVV10": 1.17, "HSE06-D3(BJ)": 1.5}, "band_edges_from_the_vacuum_eV": {"r²SCAN+rVV10": {"highest_filled": -4.89, "lowest_empty": -3.73}, "HSE06-D3(BJ)": {"highest_filled": -5.02, "lowest_empty": -3.52}}, "dipole_e_Å": 0.02, "positions_Å": "Sb4 2.16 3.99 24.41; Sb13 0.21 1.61 22.36; Sb14 4.10 1.61 22.36; B16 2.16 2.92 22.34; Sb28 2.16 4.33 20.48"}, {"state": "B in the third atomic layer", "formula": "Ga₅₃BSb₅₄H₁₂", "forms_relaxed_by_dft": 1, "bonded_neighbours_Å": {"B32": "Sb44 2.33, Sb20 2.34, Sb29 2.37, Sb28 2.37"}, "bader_charges_e": {"B32": -0.34}, "gap_eV": {"r²SCAN+rVV10": 1.13, "HSE06-D3(BJ)": 1.46}, "band_edges_from_the_vacuum_eV": {"r²SCAN+rVV10": {"highest_filled": -4.92, "lowest_empty": -3.79}, "HSE06-D3(BJ)": {"highest_filled": -5.04, "lowest_empty": -3.58}}, "dipole_e_Å": 0.01, "positions_Å": "Sb20 4.32 7.39 22.14; Sb28 2.38 4.66 20.31; Sb29 6.25 4.66 20.31; B32 4.32 6.03 20.23; Sb44 4.32 7.39 18.34"}, {"state": "B in the fourth atomic layer", "formula": "Ga₅₃BSb₅₄H₁₂", "forms_relaxed_by_dft": 1, "bonded_neighbours_Å": {"B40": "Sb52 2.36, Sb28 2.36, Sb37 2.36, Sb38 2.36"}, "bader_charges_e": {"B40": -0.33}, "gap_eV": {"r²SCAN+rVV10": 1.14, "HSE06-D3(BJ)": 1.48}, "band_edges_from_the_vacuum_eV": {"r²SCAN+rVV10": {"highest_filled": -4.91, "lowest_empty": -3.77}, "HSE06-D3(BJ)": {"highest_filled": -5.04, "lowest_empty": -3.56}}, "dipole_e_Å": 0.01, "positions_Å": "Sb28 2.16 4.32 20.07; Sb37 0.22 1.62 18.13; Sb38 4.09 1.62 18.13; B40 2.16 2.97 18.13; Sb52 2.16 4.33 16.21"}, {"state": "B in the sixth atomic layer", "formula": "Ga₅₃BSb₅₄H₁₂", "forms_relaxed_by_dft": 1, "bonded_neighbours_Å": {"B64": "Sb52 2.36, Sb76 2.36, Sb61 2.37, Sb62 2.37"}, "bader_charges_e": {"B64": -0.33}, "gap_eV": {"r²SCAN+rVV10": 1.15, "HSE06-D3(BJ)": 1.49}, "band_edges_from_the_vacuum_eV": {"r²SCAN+rVV10": {"highest_filled": -4.91, "lowest_empty": -3.75}, "HSE06-D3(BJ)": {"highest_filled": -5.04, "lowest_empty": -3.55}}, "dipole_e_Å": 0.01, "positions_Å": "Sb52 2.16 4.33 15.73; Sb61 0.22 1.61 13.83; Sb62 4.10 1.61 13.83; B64 2.16 2.97 13.80; Sb76 2.16 4.33 11.87"}]}, "run_times": ["r²SCAN+rVV10 relaxation in our DFT code, with the learned potential PET-MAD choosing the steps, 5 runs (120 atoms): 317 to 733 s each on 16 vCPUs (Intel Xeon).", "r²SCAN+rVV10 single point in our DFT code, with a search for lower electronic states, 5 runs (120 atoms): 265 to 688 s each on 16 vCPUs (AMD EPYC, Intel Xeon).", "rev-vdW-DF2 single point in our DFT code, with a search for lower electronic states, 5 runs (120 atoms): 342 to 982 s each on 16 vCPUs (AMD EPYC, Intel Xeon).", "RPBE single point in our DFT code, with a search for lower electronic states, 5 runs (120 atoms): 241 to 657 s each on 16 vCPUs (AMD EPYC, Intel Xeon).", "HSE06-D3(BJ) single point in our DFT code, with a search for lower electronic states, 5 runs (120 atoms): 41 to 52 s each on one H100."]}